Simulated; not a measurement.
{"formula": "C40H24N2Ni2O10", "space_group": "P-1", "property": "electric field gradients and quadrupole couplings", "method": {"name": "r²SCAN+rVV10", "program": "our DFT code", "known_error": "In our tests on 74 crystals, none a known magnet or with a U, 83 quadrupole couplings lay typically 10% from the measured ones, but small ones can be far off, and in four salts with nearly degenerate d orbitals Fe's Mössbauer splittings were mostly 1.6 to 3 times too large."}, "notes": ["The gradients are for atoms at rest. Vzz is the tensor's principal value of largest size. A coupling is the size of eQVzz/h, for the isotope's tabulated quadrupole moment Q (Stone, IAEA, INDC(NDS)-0833, 2021). A site's number counts its element's sites in the structure's order.", "The gradient at Ni is less sure than the known error says. In our repeats of gradients over 0.3 × 10²¹ V/m² that passed our other checks, our DFT code's and VASP's sizes differed by over a quarter at 17 of 48 sites of Ni and 12 of 44 of Ir, against 4% of all others.", "The gradients are those of the magnetic state, whose order, uneven filling of the orbitals or slight distortion can give a site a gradient or an asymmetry that the structure's symmetry forbids. Where it makes a site's atoms differ, the largest is given. An NQR line leaves out the hyperfine field of that order, which would split it.", "Our tests had no ²H, and no ¹⁴N in a molecule. Where water or a CH₃, NH₃ or NH₄ group turns, a measured coupling is an average, and can be far smaller.", "The remaining notes are on the crystal's structure and ground state.", "Without a U, the gap in r²SCAN+rVV10 of a compound with moments on an open d shell can be several times too narrow.", "r²SCAN+rVV10 can choose the wrong magnetic order, or give one to a crystal that really has none."], "caution": "Some of these results are doubtful; see the notes after them.", "values": {"sites": {"N": {"Vzz_1e21_V_per_m2": -6.24, "asymmetry": 0.2, "Vzz_axis": "at 59° to its shortest bond (to C)", "isotope": "14N", "quadrupole_coupling_size_MHz": 3.08, "highest_NQR_line_MHz": 2.47}, "H1": {"Vzz_1e21_V_per_m2": 2.73, "asymmetry": 0.03, "isotope": "2H", "quadrupole_coupling_size_MHz": 0.188, "highest_NQR_line_MHz": 0.143}, "H2": {"Vzz_1e21_V_per_m2": 2.88, "asymmetry": 0.04, "isotope": "2H", "quadrupole_coupling_size_MHz": 0.199, "highest_NQR_line_MHz": 0.151}, "H3": {"Vzz_1e21_V_per_m2": 2.75, "asymmetry": 0.07, "isotope": "2H", "quadrupole_coupling_size_MHz": 0.19, "highest_NQR_line_MHz": 0.146}, "H4": {"Vzz_1e21_V_per_m2": 2.87, "asymmetry": 0.04, "isotope": "2H", "quadrupole_coupling_size_MHz": 0.198, "highest_NQR_line_MHz": 0.151}, "H5": {"Vzz_1e21_V_per_m2": 2.88, "asymmetry": 0.08, "isotope": "2H", "quadrupole_coupling_size_MHz": 0.199, "highest_NQR_line_MHz": 0.153}, "H6": {"Vzz_1e21_V_per_m2": 2.82, "asymmetry": 0.05, "isotope": "2H", "quadrupole_coupling_size_MHz": 0.195, "highest_NQR_line_MHz": 0.148}, "H7": {"Vzz_1e21_V_per_m2": 2.8, "asymmetry": 0.05, "isotope": "2H", "quadrupole_coupling_size_MHz": 0.193, "highest_NQR_line_MHz": 0.148}, "H8": {"Vzz_1e21_V_per_m2": 2.86, "asymmetry": 0.06, "isotope": "2H", "quadrupole_coupling_size_MHz": 0.198, "highest_NQR_line_MHz": 0.151}, "H9": {"Vzz_1e21_V_per_m2": 2.88, "asymmetry": 0.07, "isotope": "2H", "quadrupole_coupling_size_MHz": 0.199, "highest_NQR_line_MHz": 0.153}, "H10": {"Vzz_1e21_V_per_m2": 2.76, "asymmetry": 0.06, "isotope": "2H", "quadrupole_coupling_size_MHz": 0.191, "highest_NQR_line_MHz": 0.146}, "H11": {"Vzz_1e21_V_per_m2": 2.87, "asymmetry": 0.04, "isotope": "2H", "quadrupole_coupling_size_MHz": 0.198, "highest_NQR_line_MHz": 0.151}, "H12": {"Vzz_1e21_V_per_m2": 2.86, "asymmetry": 0.07, "isotope": "2H", "quadrupole_coupling_size_MHz": 0.198, "highest_NQR_line_MHz": 0.152}, "Ni": {"Vzz_1e21_V_per_m2": 7.1, "asymmetry": 0.13, "isotope": "61Ni", "quadrupole_coupling_size_MHz": 27.8, "highest_NQR_line_MHz": 13.9}, "C1": {"Vzz_1e21_V_per_m2": 3.49, "asymmetry": 0.08}, "C2": {"Vzz_1e21_V_per_m2": 3.49, "asymmetry": 0.44}, "C3": {"Vzz_1e21_V_per_m2": 3.48, "asymmetry": 0.15}, "C4": {"Vzz_1e21_V_per_m2": 2.86, "asymmetry": 0.44}, "C5": {"Vzz_1e21_V_per_m2": 2.61, "asymmetry": 0.41}, "C6": {"Vzz_1e21_V_per_m2": 3.24, "asymmetry": 0.88}, "C7": {"Vzz_1e21_V_per_m2": 3.38, "asymmetry": 0.08}, "C8": {"Vzz_1e21_V_per_m2": 4.88, "asymmetry": 0.12}, "C9": {"Vzz_1e21_V_per_m2": 3.47, "asymmetry": 0.48}, "C10": {"Vzz_1e21_V_per_m2": 3.12, "asymmetry": 0.14}, "C11": {"Vzz_1e21_V_per_m2": 2.91, "asymmetry": 0.09}, "C12": {"Vzz_1e21_V_per_m2": 2.51, "asymmetry": 0.33}, "C13": {"Vzz_1e21_V_per_m2": 3.34, "asymmetry": 0.06}, "C14": {"Vzz_1e21_V_per_m2": 2.16, "asymmetry": 0.49}, "C15": {"Vzz_1e21_V_per_m2": 3.42, "asymmetry": 0.04}, "C16": {"Vzz_1e21_V_per_m2": 3.17, "asymmetry": 0.87}, "C17": {"Vzz_1e21_V_per_m2": 3.31, "asymmetry": 0.37}, "C18": {"Vzz_1e21_V_per_m2": 2.93, "asymmetry": 0.17}, "C19": {"Vzz_1e21_V_per_m2": 3.17, "asymmetry": 0.16}, "C20": {"Vzz_1e21_V_per_m2": 2.88, "asymmetry": 0.08}, "O1": {"Vzz_1e21_V_per_m2": -11.2, "asymmetry": 0.87, "isotope": "17O", "quadrupole_coupling_size_MHz": 6.95, "highest_NQR_line_MHz": 1.88}, "O2": {"Vzz_1e21_V_per_m2": 10.1, "asymmetry": 0.93, "isotope": "17O", "quadrupole_coupling_size_MHz": 6.26, "highest_NQR_line_MHz": 1.67}, "O3": {"Vzz_1e21_V_per_m2": -10.2, "asymmetry": 0.9, "isotope": "17O", "quadrupole_coupling_size_MHz": 6.33, "highest_NQR_line_MHz": 1.7}, "O4": {"Vzz_1e21_V_per_m2": -18.2, "asymmetry": 0.24, "isotope": "17O", "quadrupole_coupling_size_MHz": 11.2, "highest_NQR_line_MHz": 3.33}, "O5": {"Vzz_1e21_V_per_m2": -10.3, "asymmetry": 0.97, "isotope": "17O", "quadrupole_coupling_size_MHz": 6.35, "highest_NQR_line_MHz": 1.69}}}, "structure": {"cell": {"a": 9.385, "b": 9.114, "c": 11.758, "alpha": 74.42, "beta": 79.31, "gamma": 65.23}, "sites": [["N", "2i", 0.241, 0.0232, 0.2619], ["H", "2i", -0.0059, 0.4413, 0.8868], ["H", "2i", 0.0851, 0.7017, 0.23], ["H", "2i", 0.0631, 0.1877, 0.1558], ["H", "2i", 0.2544, 0.3673, 0.4875], ["H", "2i", 0.2327, 0.1816, 0.9709], ["H", "2i", 0.2592, 0.3113, 0.2849], ["H", "2i", 0.2773, 0.5298, 0.1086], ["H", "2i", 0.3433, 0.4961, 0.6051], ["H", "2i", 0.3779, 0.1619, 0.8227], ["H", "2i", 0.4334, 0.8595, 0.3531], ["H", "2i", 0.4855, 0.1518, 0.4075], ["H", "2i", 0.485, 0.4062, 0.9364], ["Ni", "2i", 0.0937, 0.0244, 0.4088], ["C", "2i", 0.0061, 0.3455, 0.7349], ["C", "2i", 0.0365, 0.2317, 0.5571], ["C", "2i", 0.0506, 0.4234, 0.7996], ["C", "2i", 0.0795, 0.3251, 0.6223], ["C", "2i", 0.173, 0.4777, 0.7537], ["C", "2i", 0.1878, 0.1116, 0.1562], ["C", "2i", 0.1991, 0.3826, 0.5752], ["C", "2i", 0.2234, 0.5494, 0.8306], ["C", "2i", 0.237, 0.8174, 0.6224], ["C", "2i", 0.2472, 0.4561, 0.6412], ["C", "2i", 0.2854, 0.1064, 0.0523], ["C", "2i", 0.3649, 0.5922, 0.7923], ["C", "2i", 0.3643, 0.3383, 0.2624], ["C", "2i", 0.3739, 0.7167, 0.6946], ["C", "2i", 0.3732, 0.4622, 0.1654], ["C", "2i", 0.395, 0.9282, 0.2661], ["C", "2i", 0.4461, 0.006, 0.0546], ["C", "2i", 0.4924, 0.5028, 0.8611], ["C", "2i", 0.4903, 0.2497, 0.3322], ["C", "2i", 0.4996, 0.9172, 0.166], ["O", "2i", 0.0624, 0.8293, 0.389], ["O", "2i", 0.1022, 0.8314, 0.6732], ["O", "2i", 0.1054, 0.2138, 0.4557], ["O", "2i", 0.16, 0.56, 0.9306], ["O", "2i", 0.265, 0.8816, 0.516]], "relaxed_in": "r²SCAN+rVV10", "starting_structure": "a measured one from the Crystallography Open Database"}, "ground_state": {"method": "r²SCAN+rVV10", "program": "our DFT code", "energy_above_hull_meV_per_atom": 213, "magnetic_order": "antiferromagnetic"}, "notes_on_the_results": {"notes": ["By Löwdin's projections, N's p orbital along the axis of Vzz holds 1.54 electrons, and the two across it 1.20 each on average. These counts move charge from anions to cations, so they compare only between sites with like neighbours, and to about 0.03 electron. In our tests such counts followed large changes of a gradient, but not always those of about 10%.", "Where the asymmetry is near 1, Vzz's sign and axis say little.", "The remaining notes are on the crystal's structure and ground state.", "Its volume ends 5% smaller than in the measured structure from which it began. The calculation leaves out thermal and zero-point expansion."]}, "run_times": {"this_property": ["Our DFT code, r²SCAN+rVV10 single point with electric field gradients (78 atoms, 48 k-points, spin-polarised): 4.8 min on 16 vCPUs (AMD EPYC).", "Our DFT code, r²SCAN+rVV10 single point (78 atoms, 48 k-points, spin-polarised): 5.4 min on 16 vCPUs (AMD EPYC).", "Together these used 2.7 vCPU-hours."]}}